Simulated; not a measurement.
{"formula": "Mg5AgAu4", "space_group": "P4/mmm", "property": "plasma frequency and Fermi velocity", "method": {"name": "r²SCAN", "program": "The DFT code and BoltzTraP2 26.3.1", "known_error": "In our tests on 28 metals, its plasma frequencies missed the measured ones by 13% in the median and were mostly too high, most of all in the magnets Fe and FeSn, at 1.7 and 2.6 times the measured."}, "notes": ["BoltzTraP2 interpolated the bands from 795 irreducible k-points. The sums over the Fermi surface are at 300 K, without spin–orbit coupling. The plasma frequency is Drude's, unscreened. All electrons are taken to have one mean free path λ, which isn't calculated. Correlations that make electrons heavier are left out."], "structure": {"cell": {"a": 3.283, "c": 16.317}, "sites": [["Mg", "1a", 0, 0, 0], ["Mg", "2g", 0, 0, 0.1989], ["Mg", "2g", 0, 0, 0.3963], ["Ag", "1d", 0.5, 0.5, 0.5], ["Au", "2h", 0.5, 0.5, 0.0996], ["Au", "2h", 0.5, 0.5, 0.2993]], "relaxed_in": "r²SCAN", "starting_structure": "a calculated one from the Alexandria database"}, "values": {"plasma_frequency_eV": 8.13, "rms_fermi_velocity_1e5_m_per_s": 13.0, "resistivity_times_mean_free_path_1e-16_ohm_m2": 9.99, "lowest_plasma_frequency_eV": 8.04, "highest_plasma_frequency_eV": 8.17, "resistivity_times_mean_free_path_along_best_axis_1e-16_ohm_m2": 9.68, "resistivity_times_mean_free_path_along_worst_axis_1e-16_ohm_m2": 10.7}, "ground_state": {"method": "r²SCAN", "program": "dft", "energy_above_hull_meV_per_atom": 7, "magnetic_order": "none"}, "notes_on_the_results": {"notes": ["The plasma frequency is 8.17 eV in the ab plane and 8.04 along c, with a root mean square of 8.13. On their own k-mesh, these sums have 0.26 states per eV and atom at the Fermi level.", "The resistivity times λ is 9.68 × 10⁻¹⁶ Ω m² in the ab plane and 10.7 along c, with a harmonic mean of 9.99."]}, "run_times": {"this_property": ["r²SCAN single point with band energies (10 atoms, 288 k-points, bands at 56 k-points): 22 s on 4 vCPUs (AMD EPYC).", "r²SCAN single point with band energies, 6 runs (10 atoms, 288 k-points): from 9 s (bands at 128 k-points) to 19 s (bands at 320 k-points) on 16 vCPUs (AMD EPYC), summing to 89 s.", "BoltzTraP2, band interpolation and Boltzmann transport, 4 runs (10 atoms, 8 bands): from 13 s (795 irreducible k-points) to 15 s (304 irreducible k-points) on 4 vCPUs (AMD EPYC), summing to 57 s.", "Together these used 29 vCPU-minutes."]}}